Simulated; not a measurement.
{"formula": "Ti4InSbN2", "space_group": "P-6m2", "property": "Bader charges", "method": {"name": "r²SCAN, with Bader's analysis of the density", "program": "our DFT code", "known_error": "In our tests on over 100 crystals, our DFT code's and VASP's mean charges of an element differed by 0.01 e in the median, and by about 0.3 e at most, in perchlorates, where our DFT code's match a calculation with all the electrons."}, "notes": ["A Bader charge is not an oxidation state: in a salt it's usually smaller, and in an alloy it also counts how the atoms share the space.", "Our own script averages the atoms' charges, and gives any maximum of the density on a bond between two like atoms of a non-metal or metalloid to those atoms.", "Electrons between the atoms, as in an electride, count as an atom's unless the density has a maximum there.", "The values leave out spin–orbit coupling."], "values": {"mean_charges_e": {"Ti": 1.44, "In": -0.86, "Sb": -0.96, "N": -1.96}, "mean_basin_volumes_Å3": {"Ti": 10.1, "In": 26.3, "Sb": 25.0, "N": 12.2}}, "structure": {"cell": {"a": 3.181, "c": 13.25}, "sites": [["Ti", "2g", 0, 0, 0.3361], ["Ti", "2h", "1/3", "2/3", 0.1795], ["In", "1a", 0, 0, 0], ["Sb", "1d", "1/3", "2/3", 0.5], ["N", "2i", "2/3", "1/3", 0.2563]], "relaxed_in": "r²SCAN", "starting_structure": "a calculated one from the Open Quantum Materials Database"}, "ground_state": {"method": "r²SCAN", "program": "our DFT code", "energy_above_hull_meV_per_atom": 85, "magnetic_order": "none"}, "run_times": {"this_property": ["Our DFT code, r²SCAN single point with Bader charges (8 atoms, 1,024 k-points, spin-polarised): 3.3 min on 4 vCPUs (Intel Xeon)."]}}